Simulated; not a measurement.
{"formula": "Mg6AlO8", "space_group": "Fm-3m", "property": "relaxed structure and formation energy", "method": {"name": "r²SCAN", "program": "dft", "known_error": "On oxides and halides in our tests, it missed measured formation enthalpies by 0.07 eV per atom and volumes by 1% on average. Its competing phases and elements may have used one too. Put on one zero, their energies agreed within 0.13 meV per atom in nine of ten, but about one magnetic run in fifty ended in another state."}, "notes": ["A learned potential took the relaxation's first steps, and DFT finished it. No distortion of lower symmetry was looked for, except any that an order of spins or orbitals brings, so the crystal may be unstable against one.", "The hull is built from a list of measured and predicted phases of these elements, in the same method. Most of those were relaxed by a learned potential and then loosely by DFT, which in a few left the potential's cell as it was.", "The states at the Fermi level are averaged over about 0.1 eV.", "A label such as O1 counts that element's sites, in the structure's order.", "The formation energy is relative to hcp Mg, fcc Al and O₂ molecules.", "Our list of phases has no other structure of this formula, so none was compared.", "Without a U, r²SCAN can turn an insulating oxide or halide with moments into a metal.", "r²SCAN can give a metal moments that are too large, or that the real one lacks, and can choose the wrong order."], "caution": "Some of these results are doubtful; see the notes after them.", "values": {"formation_energy_eV_per_atom": -2.829, "energy_above_hull_meV_per_atom": 111, "cohesive_energy_eV_per_atom": 5.27, "band_gap_eV": 0.0, "states_at_fermi_level_per_eV_per_atom": 0.39, "unenhanced_sommerfeld_coefficient_mJ_per_K2_per_mol_of_atoms": 0.92, "density_g_per_cm3": 3.43, "volume_Å3_per_atom": 9.72, "magnetic_order": "ferromagnetic", "kind_of_order_is_decided_in_this_method": false, "net_moment_μB_per_formula_unit": 0.99, "dimensions_of_bonding": 3, "is_polar": false, "nearest_neighbours_Å": {"Al–O": 1.91, "Mg–O": 2.09}, "neighbours": {"Mg": "6 O (2 at 2.09 and 4 at 2.10 Å) [MgO₆ octahedron, angles 80 to 100°]", "Al": "6 O at 1.91 Å [AlO₆ octahedron]", "O1": "6 Mg at 2.09 Å", "O2": "1 Al at 1.91 Å and 4 Mg at 2.10 Å"}, "shortest_distances_of_other_pairs_Å": {"Mg–Mg": 2.95, "Mg–Al": 2.95}, "lowest_mixture_of_other_formulas": [{"formula": "MgO", "space_group": "Fm-3m", "share_of_atoms": 0.733, "formation_energy_eV_per_atom": -2.973, "structure_is_from": "the Materials Project"}, {"formula": "MgAl2O4", "space_group": "Fd-3m", "share_of_atoms": 0.233, "formation_energy_eV_per_atom": -3.254, "structure_is_from": "the Materials Project"}, {"formula": "O2", "space_group": "C2/m", "share_of_atoms": 0.033, "formation_energy_eV_per_atom": -0.028, "structure_is_from": "the Materials Project"}], "energy_above_that_mixture_meV_per_atom": 111}, "structure": {"cell": {"a": 8.354}, "sites": [["Mg", "24d", 0, 0.25, 0.25], ["Al", "4a", 0, 0, 0], ["O", "8c", 0.25, 0.25, 0.25], ["O", "24e", 0.2283, 0, 0]], "relaxed_in": "r²SCAN", "before_relaxation": {"source": "a calculated one from the Alexandria database", "space_group": "Fm-3m", "cell": {"a": 8.451}, "sites": [["Mg", "24d", 0, 0.25, 0.25], ["Al", "4a", 0, 0, 0], ["O", "8c", 0.25, 0.25, 0.25], ["O", "24e", 0.2282, 0, 0]]}}, "notes_on_the_results": {"notes": ["The magnetic order is undecided, since no order with opposed spins was tried.", "Its Fermi level lies about 0.2 eV below a gap of about 6.0 eV, with 1 hole between them for every 15 atoms."]}, "run_times": {"relaxation_and_ground_state": ["The learned potential PET-MAD, first guess at the structure, which DFT may not use (15 atoms): 21 s on 4 vCPUs (Intel Xeon).", "r²SCAN single point, 3 runs (15 atoms): from 4 s (9×9×9 k-mesh) to 8 s (4×4×4 k-mesh, spin-polarised) on 4 vCPUs, summing to 17 s.", "r²SCAN single point, 3 runs (15 atoms, spin-polarised): from 3 s (6×6×6 k-mesh, light settings) to 17 s (9×9×9 k-mesh) on 16 vCPUs, summing to 24 s.", "r²SCAN relaxation (15 atoms, 7×7×7 k-mesh, spin-polarised, 6 steps): 15 s on 4 vCPUs (Intel Xeon 6975P-C).", "r²SCAN single point with band energies (15 atoms, 9×9×9 k-mesh, bands at 68 k-points, spin-polarised): 3 s on one H100 GPU.", "r²SCAN single point with band energies (15 atoms, 9×9×9 k-mesh, bands at 9 k-points, spin-polarised): 13 s on 4 vCPUs (Intel Xeon Platinum 8488C).", "Together these used 11 vCPU-minutes and 3 s of an H100."]}}